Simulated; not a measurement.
{"formula": "AgCu2PS4", "space_group": "I-42m", "property": "point defect", "of": {"defect": "Ag vacancy"}, "method": {"name": "HSE06 supercell at one k-point, with the atoms held where r²SCAN left them after a search in PBEsol, and corrected for its size", "program": "VASP 6.6.1, with our DFT code for the band gap and the permittivities, and pydefect 0.10.1 for the correction"}, "notes": ["Charges from +1 to −1 were calculated, in a supercell of 48 atoms whose images lie 10.0 Å apart. There, at one mean-value k-point, away from Γ, VASP relaxed seven defect structures with PBEsol, and then, with r²SCAN, the best at each charge that the defect held. A relaxation stops, often at its first step in the second functional, once it is predicted to gain under 4 meV more in the first or 8 meV in the second, and that gain is counted. One that runs out of steps may have up to 50 meV left. The size correction (after Kumagai and Oba) uses a static permittivity of 9.8 to 10.0 by axis.", "The remaining notes are on the crystal's structure and ground state.", "r²SCAN puts Cu's and Ag's filled d levels too high, so such a compound's gap is typically 0.6 to 1.1 eV too narrow, and can close."], "caution": "Some of these results are doubtful; see the notes after them.", "values": {"host_band_gap_eV": 2.53, "stable_charges": [0, -1], "transition_levels": [{"charges": "0/-1", "above_valence_band_eV": 0.1, "below_conduction_band_eV": 2.43, "kind": "shallow acceptor"}]}, "structure": {"cell": {"a": 5.503, "c": 9.73}, "sites": [["Ag", "2a", 0, 0, 0], ["Cu", "4d", 0, 0.5, 0.25], ["P", "2b", 0, 0, 0.5], ["S", "8i", 0.2139, 0.2139, 0.3722]], "relaxed_in": "r²SCAN", "starting_structure": "a calculated one from the Alexandria database"}, "ground_state": {"method": "r²SCAN", "program": "our DFT code", "energy_above_hull_meV_per_atom": 0, "magnetic_order": "none"}, "notes_on_the_results": {"notes": ["VASP then ran HSE06 on two of the defect's structures and on the perfect cell, with the atoms held. Those are the states that were stable in r²SCAN or might become so, and the hybrid hasn't tested any other charge. The valence-band top is the perfect cell's highest level, moved by r²SCAN's step from its k-point to the true top, and the gap of 2.5 eV is HSE06's by our DFT code.", "As the Fermi level rises through the gap, the defect's charge goes from 0 to −1. (0/−1) is shallow: no deeper state of its hole was found, and a hydrogen-like model with a calculated band mass of 0.76 free-electron masses binds it by roughly 0.1 eV. No positive state was found to be stable in the gap.", "Counting from the valence-band top, the study from r²SCAN's energies, in the same gap, has (0/−1) shallow, about 0.1 eV from the valence-band top by a hydrogen-like model.", "At a charge of −1, its 4 nearest S (at first 2.55 Å away) move about 0.15 Å inwards.", "In HSE06 some of the charge is in a band at a charge of 0, so that state is left out.", "These further numbers aren't settled. A state at a charge of 0 isn't counted, since some of the charge is in a band. If it is counted, then by HSE06's own states, at 0 and −1, (0/−1) lies 0.15 eV above the valence-band top. The energy of so spread a hole depends on the cell. At its one k-point, the perfect crystal's highest filled level lies 0.15 eV below the valence-band top, and the hole gains up to 0.15 eV by exchange with itself.", "A shallow level's depth isn't the hybrid's own, since the model takes its mass and permittivity from the study in r²SCAN. HSE06 often makes so wide a gap too narrow, by a few tenths of an eV or, in the widest, by over 2 eV, so levels may lie further from one edge or both than is given, and one just inside the true gap may be missed.", "Another form of this crystal is 2 meV per atom lower, so this one may be unstable to a distortion that this supercell can't hold."], "on_the_method": {"known_error": "This sort of defect wasn't checked systematically, but donors' levels deeper than 0.1 eV were 0.3 eV from measured ones on average, and anion vacancies' 0.5 eV."}}, "run_times": {"this_property": ["Our DFT code, r²SCAN single point (8 atoms, 75 k-points): 4 s on 4 vCPUs (AMD EPYC).", "Our DFT code, HSE06 single point with band energies (8 atoms, 75 k-points, bands at 3 k-points): 39 s on 16 vCPUs (AMD EPYC).", "Our DFT code, r²SCAN single point with band energies (8 atoms, 147 k-points, bands at 4 k-points): 10 s on 4 vCPUs (AMD EPYC).", "Our DFT code, r²SCAN DFPT Γ-point phonons, permittivity and Born charges with their ground state (8 atoms, 5×5×5 k-mesh, further k-points of its own for the field's response): 34 s on 16 vCPUs (AMD EPYC).", "pydefect, finite-size charge corrections, 7 runs: 2 to 3 s each on 4 vCPUs (AMD EPYC), summing to 17 s.", "Its runs, timed or not, include those on the perfect crystal, and the semilocal search for the defect's structures."]}}